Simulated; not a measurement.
{"formula": "FeReBr7", "space_group": "Pc", "property": "magnetic ground state among collinear orders", "method": {"name": "r²SCAN+U+rVV10 (U = 2.5 eV on Fe)", "program": "dft", "known_error": "On oxides and halides with a U in our tests, it told rightly whether a magnet has a net moment or is an antiferromagnet in 158 of 184, missed measured ordered moments by 0.3 μB on average, and gave an order to 10 of 11 that really have none. Its competing phases and elements may have used any of our builds. Put on one zero, their energies agreed within 0.13 meV per atom in nine of ten, but about one magnetic run in fifty ended in another state."}, "notes": ["The moments are spins alone, and a site's is that within a sphere whose radius is about 0.4 of its atom's shortest bond. That holds only a third to three quarters of a 4d or 5d ion's spin.", "A label such as Br1 counts that element's sites, in the structure's order.", "The values with spin–orbit coupling rest on a further run, with no atom moved and the spins started along c. All the others leave it out.", "The magnetic orders were compared without spin–orbit coupling, which is strong on Re, and can change which is lowest."], "caution": "Some of these results are doubtful; see the notes after them.", "values": {"magnetic_order": "ferrimagnetic", "kind_of_order_is_decided_in_this_method": true, "net_moment_μB_per_formula_unit": 2.0, "magnetisation_T": 0.087, "site_moments_μB": {"Fe": 3.85, "Re": -1.76, "Br1": 0.09, "Br2": 0.06, "Br3": 0.08, "Br4": -0.11, "Br5": -0.09, "Br6": 0.18, "Br7": 0.08}, "with_spin_orbit": {"sizes_of_spin_moments_μB": {"Fe": 3.85, "Re": 1.71, "Br": {"from": 0.06, "to": 0.18}}, "net_spin_moment_μB_per_formula_unit": 2.06}, "without_it_on_the_same_k_points": {"sizes_of_spin_moments_μB": {"Fe": 3.85, "Re": 1.76, "Br": {"from": 0.06, "to": 0.18}}, "net_spin_moment_μB_per_formula_unit": 2.0}, "list_of_orders": [{"order": "the ground state's order (spins opposed in all of the Fe–Re pairs at 3.65 Å, all at 3.76 Å, all at 6.29 Å and none of the Re–Re pairs at 6.43 Å)", "energy_meV_per_magnetic_atom": -46}, {"order": "spins opposed in all of the Fe–Re pairs at 3.65 Å, all at 3.76 Å, none at 6.29 Å and half of the Re–Re pairs at 6.43 Å", "energy_meV_per_magnetic_atom": -44}, {"order": "spins opposed in all of the Fe–Re pairs at 3.65 Å, all at 3.76 Å, all at 6.29 Å and half of the Re–Re pairs at 6.43 Å", "energy_meV_per_magnetic_atom": -41}, {"order": "parallel spins", "energy_meV_per_magnetic_atom": 0}]}, "structure": {"cell": {"a": 6.724, "b": 6.431, "c": 12.788, "beta": 103.52}, "sites": [["Fe", "2a", 0, 0.028, 0], ["Re", "2a", 0.2456, 0.5125, 0.0921], ["Br", "2a", 0.0177, 0.331, 0.4204], ["Br", "2a", 0.1281, 0.1725, 0.6786], ["Br", "2a", 0.3157, 0.2038, -0.0188], ["Br", "2a", 0.4424, 0.3739, 0.2607], ["Br", "2a", 0.5386, 0.3012, 0.5572], ["Br", "2a", 0.7408, 0.1218, 0.853], ["Br", "2a", 0.9273, 0.3138, 0.1218]], "relaxed_in": "r²SCAN+U+rVV10 (U = 2.5 eV on Fe)", "starting_structure": "a calculated one from the Open Quantum Materials Database"}, "ground_state": {"method": "r²SCAN+U+rVV10", "program": "dft", "energy_above_hull_meV_per_atom": 58}, "notes_on_the_results": {"notes": ["By their coarse meshes of k-points, the list's energies can be several meV off.", "The crystal's relaxation moved far from the starting structure.", "Spins are opposed in all of the Fe–Re pairs at 3.59 Å and in all at 3.77 Å.", "This is the lowest state found from 24 collinear starts. The list's distances and energies, per Fe or Re atom, are from rougher runs with fewer k-points, on the structure relaxed from parallel spins. With the two compared states relaxed and with the full k-points, this state lies 52 meV per Fe or Re atom below parallel spins. The list leaves out further states, from −39 up.", "The crystal has moments on Re, which has no U, and in our tests on such compounds the gap in r²SCAN+U+rVV10 was typically a third of HSE06's."]}}